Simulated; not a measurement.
{"formula": "TlAgI3", "space_group": "P2_1/m", "property": "relaxed structure and formation energy", "method": {"name": "r²SCAN+rVV10", "program": "our DFT code"}, "notes": ["DFT took every step of the relaxation. No distortion of lower symmetry was looked for, except any that an order of spins or orbitals brings, so the crystal may be unstable against one.", "The values with spin–orbit coupling rest on a further run, with no atom moved. All the others leave it out. In our tests on six compounds, our DFT code and VASP differed by 0.01 eV per atom on average in the coupling's effect on the formation energy.", "The hull is built from a list of measured and predicted phases of these elements, in the same method. Most of those were relaxed by a learned potential and then loosely by DFT, which in a few left the potential's cell as it was.", "In our tests the cohesive energies of 22 transition metals missed by 0.4 eV per atom on average, and a compound carries its elements' errors in proportion.", "Without spin–orbit coupling, which lowers free atoms of Tl, Pb, Bi and Po, the cohesive energy is too high.", "The states at the Fermi level are averaged over about 0.1 eV.", "A label such as I1 counts that element's sites, in the structure's order.", "The formation energy is relative to hcp Tl, fcc Ag and solid I₂."], "caution": "Some of these results are doubtful; see the notes after them.", "structure": {"cell": {"a": 7.514, "b": 5.748, "c": 8.251, "beta": 92.87}, "sites": [["Tl", "2e", 0.1972, 0.25, 0.2298], ["Ag", "2e", 0.3962, 0.25, 0.6559], ["I", "2e", 0.0786, 0.25, 0.8057], ["I", "2e", 0.6412, 0.25, 0.9333], ["I", "2e", 0.6579, 0.25, 0.4237]], "relaxed_in": "r²SCAN+rVV10", "before_relaxation": {"source": "a calculated one from the Alexandria database", "space_group": "P2_1", "cell": {"a": 6.515, "b": 7.894, "c": 9.647, "beta": 109.57}, "sites": [["Tl", "2a", 0.1596, 0, 0.3139], ["Ag", "2a", 0.4407, 0.0558, 0.8809], ["I", "2a", 0.0726, 0.9033, 0.65], ["I", "2a", 0.4188, 0.404, 0.3501], ["I", "2a", 0.419, 0.4077, 0.8429]]}}, "values": {"formation_energy_eV_per_atom": -0.325, "energy_above_hull_meV_per_atom": 86, "cohesive_energy_eV_per_atom": 2.3, "band_gap_eV": 0.0, "states_at_fermi_level_per_eV_per_atom": 0.41, "unenhanced_sommerfeld_coefficient_mJ_per_K2_per_mol_of_atoms": 0.97, "density_g_per_cm3": 6.47, "volume_Å3_per_atom": 35.59, "magnetic_order": "none", "formation_energy_with_spin_orbit_eV_per_atom": -0.296, "band_gap_with_spin_orbit_eV": 0.0, "states_at_fermi_level_with_spin_orbit_per_eV_per_atom": 0.46, "dimensions_of_bonding": 3, "is_polar": false, "nearest_neighbours_Å": {"Ag–I": 2.74, "Tl–I": 3.42}, "neighbours": {"Tl": "6 I at 3.42 to 3.74 Å and 1 Ag at 3.75 Å [3 more I at 4.16 to 4.23 Å]", "Ag": "5 I at 2.74 to 2.97 Å and 1 Tl at 3.75 Å [AgI₅ square pyramid]", "I1": "1 Ag at 2.74 Å and 3 Tl (2 at 3.55 and 1 at 3.57 Å)", "I2": "1 Ag at 2.86 Å and 2 Tl at 3.42 Å", "I3": "3 Ag (1 at 2.81 and 2 at 2.97 Å) and 1 Tl at 3.74 Å"}, "lowest_mixture_of_other_formulas": [{"formula": "TlI3", "space_group": "Pnma", "share_of_atoms": 0.4, "formation_energy_eV_per_atom": -0.383, "structure_is_from": "the Materials Project"}, {"formula": "TlAgI2", "space_group": "I4/mcm", "share_of_atoms": 0.4, "formation_energy_eV_per_atom": -0.512, "structure_is_from": "the Materials Project"}, {"formula": "AgI", "space_group": "P6_3mc", "share_of_atoms": 0.2, "formation_energy_eV_per_atom": -0.269, "structure_is_from": "the Materials Project"}], "energy_above_that_mixture_meV_per_atom": 86, "lower_form_from_a_second_start": {"space_group": "P2_1/m", "cell": {"a": 6.595, "b": 4.81, "c": 11.584, "beta": 97.95}, "sites": [["Tl", "2e", 0.2016, 0.25, 0.3084], ["Ag", "2e", 0.2973, 0.25, 0.6648], ["I", "2e", 0.0882, 0.25, 0.8647], ["I", "2e", 0.5962, 0.25, 0.8658], ["I", "2e", 0.7404, 0.25, 0.4593]]}}, "notes_on_the_results": {"notes": ["The crystal's relaxation began in space group P2_1 with 10 atoms in the primitive cell, and ended within 0.03 Å of the higher symmetry of space group P2_1/m.", "Through its 6 I, Tl shares edges with 4 Tl and 2 Ag, and corners with 4 Ag. Through its 5 I, Ag shares edges with 2 Tl and 2 Ag, and corners with 4 Tl and 2 Ag (Ag–I–Ag 151°).", "Started from a learned potential's guess instead, DFT relaxes the crystal into another form, with space group P2_1/m and 36.40 Å³ per atom, which is 32 meV per atom lower.", "Neighbours in that form: Tl has 8 I at 3.52 to 3.74 Å. Ag has 4 I (2 at 2.80, 1 at 2.83 and 1 at 2.86 Å) [AgI₄, with angles of 72, 113, 115 and 119°]. I1 has 1 Ag at 2.86 Å, 2 I at 3.25 and 3.35 Å and 2 Tl at 3.52 Å. I2 has 1 Ag at 2.83 Å, 2 I at 3.25 and 3.35 Å and 2 Tl at 3.52 Å. I3 has 2 Ag at 2.80 Å (119° apart) and 4 Tl (2 at 3.59, 1 at 3.71 and 1 at 3.74 Å).", "In that form the strongest bonds, judged by their lengths, form layers, and the shortest contact between those is I–I at 4.24 Å.", "The other values and the later notes are of the crystal, and not of that form.", "Another structure of this formula, one built by analogy in space group R3c, lies 33 meV per atom below the crystal. That structure has a formation energy of −0.358 eV per atom and 35.8 Å³ per atom, and is listed with 10 atoms in its primitive cell. On its own mesh of k-points, that structure's gap is zero in r²SCAN+rVV10.", "No lower state came from starting with parallel or opposed spins.", "In our runs, under 1% of the halogen-rich crystals that began from a measured structure were metals without moments. So the real crystal may distort, split its valences or take moments, and have a gap, though HSE06 seldom opened one in such a metal's own structure."], "on_the_method": {"known_error": "On compounds with a large volume per atom in our tests, it missed measured formation enthalpies by 0.06 eV per atom and volumes by 1.7% on average. Its competing phases and elements may have used any of our builds. Put on one zero, their energies agreed within 0.13 meV per atom in nine of ten, but about one magnetic run in fifty ended in another state."}}, "run_times": {"relaxation_and_ground_state": ["The learned potential PET-MAD, first guess at the structure, which DFT may not use (10 atoms): 15 s on 4 vCPUs (Intel Xeon).", "Our DFT code, r²SCAN+rVV10 single point, 11 runs (10 atoms): from 20 s (48 k-points, light settings) to 56 s (48 k-points, spin-polarised, light settings) on 4 vCPUs (Intel Xeon), summing to 5.6 min.", "Our DFT code, r²SCAN+rVV10 single point, 12 runs (spin-polarised, light settings): from 9 s to 31 s (both of those: 10 atoms, 54 k-points) on 16 vCPUs, summing to 3.5 min.", "Our DFT code, r²SCAN+rVV10 relaxation, 7 runs (10 atoms): from 11 s (48 k-points, 5 steps) to 2.3 min (90 k-points, 24 steps) on 16 vCPUs, summing to 5.1 min.", "Our DFT code, r²SCAN+rVV10 single point with band energies (10 atoms, 144 k-points, bands at 191 k-points): 33 s on 16 vCPUs (AMD EPYC).", "Our DFT code, r²SCAN+rVV10 single point with density of states (10 atoms, 54 k-points, 432-point k-mesh for the density of states): 15 s on 16 vCPUs (Intel Xeon).", "Our DFT code, r²SCAN+rVV10+SOC single point with density of states (10 atoms, 54 k-points, 432-point k-mesh for the density of states): 97 s on 16 vCPUs (Intel Xeon).", "Together these used 3.3 vCPU-hours."]}}